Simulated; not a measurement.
{"material": "amorphous SiO₂/largely crystalline HfO₂ with an oxide layer of 75% Tc and 25% Te", "family": "dipole layers between amorphous silica and largely crystalline hafnia", "design": {"dopant": "Te", "codopant": "Tc", "share": 75}, "added_cations_1e14_per_cm2": {"Tc": 5.44, "Te": 1.81}, "method": "Learned potentials made this structure. NEP89 quenched the two films, and PET-MAD relaxed them, and then, with every mass set to 25 u, melted the middle of the stack at 5000 K, held it at 3200 K for 4.5 ps, cooled it to 1400 K in 9 ps and then to 100 K, and relaxed it. r²SCAN at 500 eV (PAW, Γ point, dipole correction) then relaxed it for up to 12 steps, towards 0.12 eV/Å. Atoms tagged 0 stayed where the potentials put them, and those tagged 2 moved as one body. The undoped stacks' and crystalline oxides' values were calculated beforehand in the DFT code, with the same PAW files. A threshold shift is the vacuum step of a blank, which is the same stack with a layer of HfO₂, less this stack's. In trials with Tc alone, no chain of bonds joined the silica to the hafnia in 8 of 11 cells. The shift of such a cell is that of two separate faces with the oxide between them, and not of a bonded gate stack.", "check_against_measurements": "This method missed its check: for six elements, differences between mean shifts were 0.32 V off, where 0.25 was allowed and predicting no change gives 0.44. That supports a large change's direction, and not its size. The other quantities are unchecked. No measured shift was compared for Tc. No measured shift was compared for Te.", "limits": "There is no silicon channel, gate metal or fixed charge, and the layer was put at the interface by hand. The potentials have no explicit long-range electrostatics. PET-MAD's energies favour large dipoles more than r²SCAN's do, so it probably exaggerates differences between layers. The slab's free faces can set its gap. The melt's height is fixed by an assumed volume for each oxide, which the added thickness mostly repeats.", "note": "This is one small glass. Its step scatters from glass to glass by 0.6 to 1.2 V, depending on the layer, so only the mean of many is a prediction. A state's shares are as the DFT code divides it among the atoms, and another division would give other shares.", "zero_of_the_shifts": "The blank only adds HfO₂ to HfO₂, which should shift nothing, yet its vacuum step lies 0.26 ± 0.05 V from that of the stack with no layer, for an unknown cause. So the zero of these shifts is unsure by about that much, and those from the blank were mostly more negative than the measured ones.", "left_out_of_the_mean_because": "the gap was under 0.2 eV", "r2SCAN": {"vacuum_step_hafnia_less_silica_eV": -3.413, "slab_gap_eV": 0.073, "highest_filled_state_shares": {"O": 0.96, "Si": 0.04, "Hf": 0.0, "Te": 0.0, "Tc": 0.0}, "lowest_empty_state_shares": {"O": 0.52, "Si": 0.0, "Hf": 0.03, "Te": 0.0, "Tc": 0.45}, "threshold_shift_V": 2.529, "largest_force_left_eV_per_angstrom": 0.365, "dopants": {"Tc": {"effective_coordination_number": 4.06, "oxygen_bond_angstrom": 1.73, "share_of_its_oxygens_on_Si": 0.0, "share_of_its_oxygens_on_Hf": 0.42}, "Te": {"effective_coordination_number": 4.38, "oxygen_bond_angstrom": 2.06, "share_of_its_oxygens_on_Si": 0.0, "share_of_its_oxygens_on_Hf": 0.91}}, "Si_O_Si_bridges": 48, "oxygens_on_one_Si": 0, "O_O_bonds": 0}, "structure_from_the_learned_potentials": {"cell_angstrom": [10.5, 10.5, 32.0], "elements": "O Si O O O O Si O O O Si O O Si O O Si Si Si O O Si O O O Si Si O Si O O O Si O O Si Si O O Si O Si O Si O O O O Si Si O O Si O O Si O O Si O O O O O O O Si O O O Si O O O Hf O O O O O Hf O O Hf O O Hf O O O Hf O O O Hf O O O Hf O Hf O O O O O O O O O O O Hf O O Hf Hf Hf O O Hf O O Hf Hf Hf Hf Hf Hf Hf O O O Hf Hf Hf O O O O O O Hf O O O O O O O O Te O O O O Te O O Tc O O O Tc O O Tc Tc O O O O O O O Tc Tc", "tags": "010010001011001101110100101100110100100110001000000100100001011101101111112212221112112212212112212111222112122222112122222121222111111121111212111111111111111111111111111111111", "positions_angstrom": [[7.891, 5.193, 6.46], [9.344, 1.791, 10.534], [6.822, 0.282, 8.19], [1.609, 0.13, 8.141], [1.867, 1.576, 10.423], [0.536, 1.276, 6.019], [8.693, 3.921, 7.124], [8.406, 7.182, 8.162], [3.513, 9.001, 12.1], [0.491, 7.145, 8.054], [8.818, 4.681, 10.242], [7.821, 1.712, 10.001], [2.058, 3.404, 5.51], [9.74, 7.282, 9.1], [9.682, 6.088, 10.24], [7.075, 8.931, 10.052], [4.563, 2.6, 8.399], [2.377, 7.986, 11.534], [3.266, 5.11, 11.607], [7.3, 4.999, 10.732], [5.439, 8.671, 7.893], [9.975, 9.342, 11.322], [3.94, 5.146, 5.372], [1.858, 6.798, 5.781], [3.035, 5.22, 9.996], [4.308, 0.776, 6.07], [6.03, 5.96, 11.087], [9.825, 0.495, 11.422], [6.03, 9.64, 9.044], [7.02, 7.79, 5.987], [6.038, 9.787, 12.294], [3.941, 1.1, 12.028], [7.302, 1.797, 8.456], [9.86, 8.737, 9.805], [4.41, 7.724, 5.626], [0.564, 7.515, 6.458], [7.107, 8.706, 11.675], [9.622, 7.086, 5.83], [4.414, 2.258, 5.322], [3.17, 2.233, 11.155], [6.535, 8.892, 22.947], [1.221, 1.483, 8.943], [6.127, 2.892, 8.497], [3.434, 6.524, 6.108], [4.867, 5.195, 11.933], [3.928, 3.719, 7.444], [5.436, 10.142, 5.713], [4.317, 1.161, 7.662], [8.194, 6.815, 6.581], [3.628, 3.622, 5.855], [8.135, 2.38, 7.172], [2.508, 6.463, 12.205], [0.884, 2.815, 6.44], [3.536, 6.479, 7.717], [10.136, 1.553, 9.145], [1.424, 10.497, 6.519], [8.848, 4.271, 8.685], [2.868, 0.084, 5.782], [5.616, 8.594, 6.277], [9.477, 3.373, 11.036], [0.703, 9.109, 6.2], [6.594, 7.2, 11.956], [2.8, 3.588, 12.002], [4.827, 10.165, 10.016], [10.112, 3.799, 6.351], [4.085, 2.661, 9.909], [3.664, 6.548, 9.301], [1.507, 2.741, 7.956], [5.243, 6.552, 9.766], [8.659, 8.824, 12.137], [4.576, 10.143, 11.642], [2.793, 7.778, 9.954], [6.936, 5.685, 19.291], [4.93, 6.374, 21.062], [10.071, 0.682, 25.149], [8.323, 10.066, 24.862], [9.98, 3.496, 22.618], [6.571, 9.744, 26.674], [8.322, 7.343, 24.67], [8.318, 2.093, 24.663], [6.461, 5.095, 21.26], [5.835, 8.045, 18.669], [6.574, 10.478, 19.608], [4.82, 8.597, 26.251], [10.183, 6.23, 23.051], [10.098, 0.95, 22.97], [1.319, 8.599, 26.255], [1.319, 4.82, 24.865], [3.752, 3.806, 18.532], [4.82, 10.067, 24.86], [8.32, 3.344, 26.249], [9.533, 5.954, 19.226], [8.321, 4.818, 24.862], [1.299, 3.794, 20.956], [8.201, 7.648, 22.619], [3.071, 2.052, 26.618], [3.075, 7.303, 26.627], [6.551, 7.82, 14.968], [6.57, 5.932, 25.154], [1.385, 1.012, 21.01], [8.365, 0.299, 18.583], [0.141, 1.051, 15.516], [4.818, 4.819, 24.863], [6.567, 7.304, 26.622], [6.569, 2.052, 26.616], [3.082, 8.75, 22.824], [3.266, 6.932, 18.775], [4.816, 7.344, 24.667], [3.05, 6.181, 22.929], [4.818, 2.093, 24.662], [10.066, 2.05, 26.621], [1.32, 10.068, 24.862], [3.07, 0.682, 25.148], [1.317, 7.346, 24.672], [5.234, 3.063, 16.291], [8.412, 2.25, 22.405], [8.322, 8.596, 26.253], [10.123, 5.121, 21.25], [3.069, 9.745, 26.675], [1.316, 2.095, 24.665], [4.819, 3.344, 26.248], [10.072, 9.743, 26.678], [10.067, 7.301, 26.631], [1.293, 7.621, 22.534], [10.07, 5.934, 25.156], [1.287, 2.366, 22.508], [1.318, 3.346, 26.251], [6.572, 0.681, 25.147], [3.069, 5.934, 25.155], [3.056, 10.195, 21.338], [8.514, 0.896, 20.861], [1.254, 6.331, 21.024], [6.762, 3.442, 22.556], [8.023, 7.731, 18.93], [4.818, 7.603, 22.611], [4.878, 2.415, 22.539], [6.569, 4.492, 26.676], [6.464, 6.24, 23.069], [8.301, 6.091, 21.435], [4.879, 9.074, 21.158], [6.65, 0.905, 22.877], [10.069, 4.491, 26.678], [10.271, 10.189, 21.153], [3.068, 4.492, 26.678], [2.293, 1.593, 17.107], [9.922, 8.746, 22.534], [7.87, 1.39, 16.936], [3.045, 3.546, 22.698], [7.376, 2.033, 14.135], [3.886, 8.607, 16.73], [7.218, 5.157, 14.727], [3.004, 4.92, 21.203], [6.579, 3.164, 18.816], [8.011, 6.501, 17.12], [0.281, 3.463, 16.846], [3.043, 1.021, 23.005], [8.313, 4.529, 18.614], [4.706, 1.207, 18.226], [1.422, 9.003, 21.018], [7.308, 0.799, 15.28], [7.473, 8.504, 20.832], [5.734, 0.218, 15.386], [8.292, 10.052, 14.738], [5.03, 2.838, 17.949], [8.605, 3.75, 20.41], [4.834, 3.802, 21.06], [6.755, 6.373, 15.796], [4.124, 8.321, 18.359], [0.92, 8.711, 11.806], [4.842, 0.962, 21.187], [9.47, 9.246, 19.552], [5.288, 5.945, 16.525], [7.947, 9.181, 17.611], [3.381, 9.65, 19.257], [10.258, 1.12, 18.376], [6.369, 10.152, 21.331], [0.634, 1.809, 16.94]]}, "structure_after_r2SCAN": {"cell_angstrom": [10.5, 10.5, 32.0], "elements": "O Si O O O O Si O O O Si O O Si O O Si Si Si O O Si O O O Si Si O Si O O O Si O O Si Si O O Si O Si O Si O O O O Si Si O O Si O O Si O O Si O O O O O O O Si O O O Si O O O Hf O O O O O Hf O O Hf O O Hf O O O Hf O O O Hf O O O Hf O Hf O O O O O O O O O O O Hf O O Hf Hf Hf O O Hf O O Hf Hf Hf Hf Hf Hf Hf O O O Hf Hf Hf O O O O O O Hf O O O O O O O O Te O O O O Te O O Tc O O O Tc O O Tc Tc O O O O O O O Tc Tc", "tags": "010010001011001101110100101100110100100110001000000100100001011101101111112212221112112212212112212111222112122222112122222121222111111121111212111111111111111111111111111111111", "positions_angstrom": [[7.891, 5.193, 6.46], [9.343, 1.797, 10.527], [6.822, 0.282, 8.19], [1.609, 0.13, 8.141], [1.863, 1.582, 10.426], [0.536, 1.276, 6.019], [8.693, 3.921, 7.124], [8.406, 7.182, 8.162], [3.515, 8.992, 12.098], [0.491, 7.145, 8.054], [8.822, 4.688, 10.236], [7.818, 1.717, 10.004], [2.058, 3.404, 5.51], [9.74, 7.282, 9.1], [9.689, 6.093, 10.242], [7.075, 8.925, 10.048], [4.563, 2.6, 8.399], [2.375, 7.979, 11.529], [3.268, 5.106, 11.606], [7.303, 5.012, 10.73], [5.439, 8.671, 7.893], [9.972, 9.342, 11.316], [3.94, 5.146, 5.372], [1.858, 6.798, 5.781], [3.037, 5.215, 9.998], [4.308, 0.776, 6.07], [6.029, 5.964, 11.08], [9.819, 0.496, 11.42], [6.03, 9.64, 9.044], [7.02, 7.79, 5.987], [6.035, 9.793, 12.284], [3.94, 1.095, 12.024], [7.302, 1.797, 8.456], [9.849, 8.738, 9.806], [4.41, 7.724, 5.626], [0.564, 7.515, 6.458], [7.101, 8.709, 11.664], [9.622, 7.086, 5.83], [4.414, 2.258, 5.322], [3.169, 2.232, 11.152], [6.145, 9.299, 22.891], [1.221, 1.483, 8.943], [6.127, 2.892, 8.497], [3.434, 6.524, 6.108], [4.872, 5.191, 11.933], [3.928, 3.719, 7.444], [5.436, 10.142, 5.713], [4.317, 1.161, 7.662], [8.194, 6.815, 6.581], [3.628, 3.622, 5.855], [8.135, 2.38, 7.172], [2.511, 6.461, 12.206], [0.884, 2.815, 6.44], [3.536, 6.479, 7.717], [10.134, 1.55, 9.143], [1.424, 10.497, 6.519], [8.848, 4.271, 8.685], [2.868, 0.084, 5.782], [5.616, 8.594, 6.277], [9.478, 3.377, 11.029], [0.703, 9.109, 6.2], [6.577, 7.208, 11.965], [2.804, 3.585, 12.009], [4.818, 10.155, 10.01], [10.112, 3.799, 6.351], [4.09, 2.66, 9.914], [3.658, 6.546, 9.297], [1.507, 2.741, 7.956], [5.237, 6.556, 9.769], [8.652, 8.831, 12.14], [4.57, 10.138, 11.63], [2.783, 7.773, 9.952], [6.582, 5.865, 19.114], [4.69, 6.813, 20.929], [9.738, 1.096, 25.017], [7.991, 10.48, 24.73], [9.671, 3.957, 22.559], [6.239, 10.158, 26.542], [7.989, 7.757, 24.538], [7.986, 2.507, 24.53], [6.187, 5.454, 21.14], [5.477, 8.342, 18.674], [6.284, 11.095, 19.674], [4.488, 9.011, 26.119], [9.708, 6.704, 22.899], [9.78, 1.389, 22.802], [0.987, 9.013, 26.122], [0.987, 5.234, 24.732], [3.852, 3.866, 18.253], [4.487, 10.481, 24.727], [7.987, 3.758, 26.116], [9.306, 6.122, 19.118], [7.988, 5.232, 24.73], [0.956, 4.271, 20.893], [7.892, 8.115, 22.509], [2.739, 2.466, 26.486], [2.742, 7.717, 26.495], [6.98, 8.319, 14.775], [6.238, 6.346, 25.021], [1.108, 1.482, 20.88], [8.038, 0.595, 18.469], [0.238, 1.826, 15.885], [4.486, 5.233, 24.731], [6.234, 7.718, 26.49], [6.237, 2.466, 26.484], [2.724, 9.152, 22.684], [2.849, 7.432, 18.441], [4.484, 7.758, 24.535], [2.749, 6.58, 22.781], [4.486, 2.507, 24.53], [9.734, 2.464, 26.489], [0.987, 10.482, 24.729], [2.737, 1.096, 25.015], [0.984, 7.76, 24.54], [5.745, 3.679, 16.246], [8.136, 2.725, 22.182], [7.989, 9.01, 26.121], [9.77, 5.565, 21.141], [2.736, 10.159, 26.542], [0.984, 2.509, 24.532], [4.486, 3.758, 26.116], [9.739, 10.157, 26.546], [9.735, 7.715, 26.498], [0.909, 8.109, 22.406], [9.737, 6.348, 25.024], [0.952, 2.79, 22.404], [0.986, 3.76, 26.118], [6.24, 1.095, 25.014], [2.736, 6.348, 25.023], [2.677, 10.626, 21.201], [8.39, 1.458, 20.6], [0.912, 6.78, 20.954], [6.396, 3.804, 22.485], [7.619, 7.958, 18.887], [4.457, 7.97, 22.489], [4.504, 2.87, 22.416], [6.237, 4.906, 26.544], [6.237, 6.628, 22.924], [7.95, 6.827, 21.031], [4.508, 9.47, 21.048], [6.397, 1.262, 22.653], [9.737, 4.905, 26.546], [9.964, 10.661, 20.934], [2.736, 4.906, 26.546], [2.124, 1.906, 17.834], [9.58, 9.234, 22.4], [8.049, 1.73, 16.842], [2.721, 3.977, 22.569], [8.1, 2.678, 14.062], [3.765, 9.191, 16.592], [7.299, 5.609, 14.534], [2.655, 5.365, 21.066], [6.536, 3.118, 18.865], [7.822, 6.775, 17.118], [-0.032, 3.651, 17.998], [2.696, 1.441, 22.894], [8.056, 4.818, 18.473], [4.871, 1.352, 17.504], [1.085, 9.438, 20.854], [7.769, 1.34, 15.027], [7.022, 9.121, 20.754], [6.162, 0.889, 14.826], [8.768, 10.569, 14.574], [5.188, 3.002, 17.685], [8.156, 4.25, 20.512], [4.513, 4.254, 20.946], [6.802, 6.848, 15.547], [3.834, 8.77, 18.199], [0.916, 8.704, 11.808], [4.453, 1.37, 21.1], [8.996, 9.397, 19.62], [5.199, 6.635, 16.0], [7.506, 9.47, 17.618], [3.144, 10.115, 19.142], [10.115, 0.876, 18.583], [5.943, 10.535, 21.276], [0.493, 2.09, 17.522]]}, "run_times": ["melt and quench of 2 cells with the learned potential PET-MAD, 64 runs (177 atoms): 2,347 to 5,969 s each on 4 vCPUs (AMD EPYC, Intel Xeon).", "r²SCAN relaxation, 125 runs (177 atoms): 145 to 1,381 s each on 16 vCPUs (AMD EPYC, Intel Xeon).", "HSE06 single point, 3 runs (177 atoms): 746 to 1,164 s each on 16 vCPUs (AMD EPYC)."]}